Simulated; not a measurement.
{"material": "amorphous TiO₂", "defect": "interstitial F", "method": "These results are calculated by density functional theory, in the hybrid HSE06 unless a key names another functional. The film is modelled by 6 periodic cells, with no surface, which were chosen from 8 for a low energy and a wide gap. First the learned potential PET-MAD-S 1.6 quenched them from the melt at about 50 K/ps, with springs to keep hot anions from pairing. r²SCAN then aged each by keeping whichever of over 100 local disturbances lowered it, and r²SCAN+rVV10 relaxed it to zero stress. Plain r²SCAN then relaxed its atoms once more. Each site is a random hollow of a cell. The film only relaxes about the defect, and isn't melted or annealed with it, so an impurity that was there during growth may be bonded otherwise. The search can move the defect by a bond or more, and to another place at each charge. Our plane-wave PAW DFT code relaxed each charge at fixed volume and spin, first in r²SCAN (500 eV) from distorted starts and from the neighbouring charges' structures, and then in HSE06 (450 eV) from the best of those, at Γ. Spin–orbit coupling and zero-point motion are left out. Charged cells have Kumagai and Oba's correction, and vertical levels that of Gake et al., both in our own code, with the film's dielectric constants from perturbation theory in r²SCAN, at Γ in one to three of its cells.", "known_error": "In our tests, mostly on vacancies, H and main-group guests in oxides and nitrides, a site's thermodynamic level in HSE06 moved by 0.05 eV in VASP at the same structures (root mean square), by 0.2 in a cell four times as large, and by 0.2 with 60% more starts, which moved a mean of six sites by 0.1. Most hardly moved, and a few by 1 eV or more. Those starts moved HSE06's vertical levels by 0.4 eV, and formation energies in both HSE06 and r²SCAN by 0.2, apart from two sites in Si₃N₄. Where we compared them, HSE06's gaps of such cells lay from about 1.5 eV under measured ones (SiO₂ and AlN) to about 1 over (Nb₂O₅), so whether a level near an edge is in a real film's gap isn't settled.", "check_against_measurements": "In HSE06, eleven vertical levels in amorphous oxides were 0.9 eV from measured absorption, photoemission and detrapping energies (root mean square), which misses our bar of 0.6, though an absorption also has the attraction that these leave out. The error in a change was 1.2 eV, against 2.1 for predicting none. HSE06's thermodynamic levels in two silicate glasses failed against redox potentials in melts: under 80% of pairs were in order, and changes were worse than predicting none. A melt compensates each charge and these cells don't, and the errors follow the defect's charge, by about 1 eV for each unit.", "definitions": "A level is the Fermi level at which two relaxed charges are equal in energy, whatever barrier lies between them. A vertical level keeps the atoms of its first charge, and has no attraction between electron and hole. Each method's edges are its own highest filled and lowest empty levels of the same cell with nothing added. They can be tail states, and they and the film's own traps can lie on the miscoordinated atoms that a fast quench leaves. U is the level at which a charge gains an electron less that at which it loses one. It is given only at sites where every carrier is on or beside the defect, so its mean needn't be the difference of the mean levels. A carrier counts as spread if under about half of it lies in a sphere of 15 atoms' volume. So small a cell can't hold a shallow, hydrogen-like state. A state with no unpaired electron is spin-restricted. Each method has its own state of each charge, which is the lowest that it found, except that one with a spread carrier has to be 0.7 eV lower to count, and one with a carrier trapped elsewhere 0.5 eV. Charges that weren't tried can be lower, as the film itself can trap further carriers. A bond is any contact within 0.45 Å of the covalent radii's sum that no third atom bridges at over 80°. Formation energies have the Fermi level at the method's own valence edge, and exchange atoms with F₂ molecules. They leave out what the glass itself gained, where undoing the defect shows a gain. An atom's spin or share is that in its Voronoi cell.", "charges_tried": ["0", "−1"], "site": "6 of 6", "place_angstrom": [7.17, 8.55, 2.78], "the_host_cells_atoms_by_number_of_bonds_in_r2scan": {"O": {"2": 15, "3": 45, "4": 12}, "Ti": {"5": 8, "6": 23, "7": 5}}, "structure_before_relaxing_made_from_the_r2scan_host": {"lattice_angstrom": [[10.582, -0.169, -0.152], [-0.168, 10.951, 0.12], [-0.153, 0.122, 10.548]], "positions_angstrom": {"O1": [-0.01, 3.15, 8.22], "O2": [9.37, 5.27, 8.88], "O3": [4.66, -0.02, 1.69], "O4": [3.52, 3.83, 6.7], "O5": [1.16, 2.45, 2.52], "O6": [7.96, 3.39, 7.78], "O7": [9.93, 7.89, 6.51], "O8": [0.43, 7.26, 8.75], "O9": [1.83, 9.92, 9.15], "O10": [1.32, 9.81, 6.56], "O11": [4.61, 10.17, 10.16], "O12": [5.74, 5.97, 4.16], "O13": [5.62, 3.78, 8.56], "O14": [8.03, 3.57, 0.27], "O15": [0.67, 0.61, 4.63], "O16": [9.16, 1.46, 3.09], "O17": [7.42, 1.65, 5.21], "O18": [1.47, 5.74, 0.22], "O19": [4.72, 2.76, 0.78], "O20": [10.18, -0.33, 0.87], "O21": [1.76, 2.77, 5.14], "O22": [5.36, 8.09, 8.54], "O23": [0.26, 4.29, 3.61], "O24": [9.64, 9.71, 8.53], "O25": [5.68, 10.99, 4.35], "O26": [4.63, 3.5, 3.89], "O27": [6.1, 4.71, 1.46], "O28": [6.47, 1.17, 0.17], "O29": [2.71, 4.11, 1.88], "O30": [10.23, 8.82, 3.35], "O31": [8.55, 1.42, 9.38], "O32": [7.33, 10.29, 2.22], "O33": [3.77, 10.02, 7.43], "O34": [6.11, 7.77, 0.71], "O35": [7.59, 6.44, 2.45], "O36": [2.42, 8.8, 2.45], "O37": [0.41, 1.0, 9.59], "O38": [1.6, 11.02, 2.26], "O39": [7.51, 7.66, 5.13], "O40": [1.88, 4.78, 8.23], "O41": [8.64, 7.13, 0.03], "O42": [3.81, 5.35, 9.89], "O43": [2.73, 7.62, 7.74], "O44": [9.64, 6.5, 4.27], "O45": [8.19, 5.31, 6.35], "O46": [0.36, 5.3, 6.32], "O47": [4.0, 1.53, 8.75], "O48": [7.36, 9.68, 10.12], "O49": [9.75, 5.23, 1.09], "O50": [1.84, 1.57, 7.21], "O51": [6.51, 9.68, 6.74], "O52": [2.88, 5.04, 4.55], "O53": [3.11, 10.13, 4.9], "O54": [6.7, 5.86, 9.69], "O55": [5.56, 5.92, 6.8], "O56": [6.58, 1.99, 2.82], "O57": [8.51, 10.13, 4.84], "O58": [3.34, 1.38, 3.77], "O59": [4.65, 8.32, 5.73], "O60": [1.79, 7.45, 5.09], "O61": [7.66, 7.31, 7.89], "O62": [5.93, 3.48, 5.94], "O63": [0.57, 8.12, 0.8], "O64": [5.29, 8.68, 2.81], "O65": [2.96, 7.82, 10.3], "O66": [0.15, 3.09, 0.41], "O67": [2.66, 1.29, 0.13], "O68": [7.97, 4.11, 4.16], "O69": [9.87, 2.75, 5.64], "O70": [4.68, 1.25, 6.09], "O71": [1.31, 6.26, 2.64], "O72": [4.0, 6.35, 1.9], "Ti73": [6.78, 5.05, 8.0], "Ti74": [7.83, 5.43, 0.76], "Ti75": [2.17, 0.76, 5.47], "Ti76": [6.95, 7.91, 9.56], "Ti77": [10.16, 6.58, 10.28], "Ti78": [2.37, 7.3, 1.41], "Ti79": [5.65, 1.98, 4.56], "Ti80": [6.58, 2.72, 1.18], "Ti81": [0.74, 4.36, 1.75], "Ti82": [4.63, 4.91, 5.28], "Ti83": [11.09, 9.3, 1.92], "Ti84": [7.84, 5.87, 4.22], "Ti85": [0.95, 1.36, 0.87], "Ti86": [4.27, 4.63, 0.94], "Ti87": [-0.04, 2.32, 4.13], "Ti88": [3.79, 9.01, 8.99], "Ti89": [0.86, 6.01, 4.39], "Ti90": [5.02, 10.27, 5.98], "Ti91": [7.78, 0.33, 3.63], "Ti92": [4.69, 2.73, 7.41], "Ti93": [8.13, 3.26, 5.85], "Ti94": [9.2, 3.14, 9.23], "Ti95": [3.24, 10.59, 3.04], "Ti96": [9.7, 6.07, 7.18], "Ti97": [6.29, 7.83, 6.63], "Ti98": [2.78, 3.29, 3.62], "Ti99": [9.21, 8.47, 4.88], "Ti100": [4.68, 1.02, -0.04], "Ti101": [2.35, 6.23, 9.11], "Ti102": [1.21, 3.59, 6.98], "Ti103": [0.48, 9.05, 8.02], "Ti104": [9.09, -0.21, 9.76], "Ti105": [2.06, 0.79, 8.9], "Ti106": [2.75, 8.54, 6.1], "Ti107": [5.65, 6.99, 2.47], "Ti108": [5.99, 9.63, 1.24], "F109": [7.17, 8.55, 2.78]}}, "gap_in_hse06_ev": 4.19, "gap_in_r2scan_ev": 2.93, "levels": [{"charges": "0/−1", "above_valence_edge_in_hse06_ev": 0.71, "below_conduction_edge_in_hse06_ev": 3.47, "above_valence_edge_in_r2scan_ev": 0.06, "notes_on_hse06": ["Here the spin changes on the atoms beside the F, and hardly on the F itself."]}], "vertical_levels": [{"from_charge": "0", "to_charge": "−1", "above_valence_edge_in_hse06_ev": 2.36, "below_conduction_edge_in_hse06_ev": 1.83}], "states_in_hse06": [{"charge": "0", "unpaired_electrons": 1, "carriers": "on or beside the defect", "lowest_of_the_charges_tried_at_fermi_levels": "below 0.71 eV", "formation_energy_in_hse06_ev": -0.33, "formation_energy_in_r2scan_ev": -0.76, "bonds_of_the_added_F": "Ti at 1.86, Ti at 2.30 Å", "atoms_with_most_spin": [{"atom": "O30", "spin": 0.86, "from_the_added_atom_angstrom": 2.4, "bonds": "Ti at 2.02, Ti at 2.02 Å"}], "other_minima": [{"uncorrected_energy_over_this_in_hse06_ev": -0.49, "unpaired_electrons": 1, "carriers": "some trapped elsewhere in the film"}], "unpaired_electrons_tried_in_either_method": [1], "starts": {"HSE06": 2, "r²SCAN": 21}, "largest_force_ev_per_angstrom": 0.042, "relaxed_positions_of_atoms_that_moved_over_0.15_angstrom": {"O24": [9.73, 9.8, 8.41], "O30": [11.01, 9.03, 3.96], "O32": [7.2, 10.38, 2.15], "O38": [1.39, 10.91, 2.28], "O48": [7.48, 9.64, 9.93], "O57": [8.6, 10.05, 4.62], "O58": [3.17, 1.33, 3.78], "Ti83": [10.84, 9.2, 1.96], "Ti95": [3.05, 10.55, 3.04], "Ti108": [5.84, 9.56, 1.38], "F109": [9.18, 8.55, 2.5]}}, {"charge": "−1", "unpaired_electrons": 0, "lowest_of_the_charges_tried_at_fermi_levels": "above 0.71 eV", "formation_energy_in_hse06_ev": 0.38, "formation_energy_in_r2scan_ev": -0.7, "correction_included_in_hse06_ev": -0.03, "bonds_of_the_added_F": "Ti at 1.87, Ti at 2.26 Å", "unpaired_electrons_tried_in_either_method": [0], "starts": {"HSE06": 1, "r²SCAN": 13}, "largest_force_ev_per_angstrom": 0.019, "relaxed_positions_of_atoms_that_moved_over_0.15_angstrom": {"O20": [9.98, -0.29, 0.84], "O24": [9.71, 9.84, 8.36], "O30": [10.89, 8.88, 3.76], "O32": [7.18, 10.44, 2.13], "O35": [7.57, 6.27, 2.43], "O36": [2.76, 8.74, 2.45], "O38": [1.37, 10.8, 2.22], "O48": [7.48, 9.66, 9.91], "O57": [8.52, 10.05, 4.62], "O58": [3.13, 1.33, 3.78], "O60": [1.95, 7.34, 5.18], "O64": [5.42, 8.55, 2.9], "Ti83": [10.59, 9.23, 2.0], "Ti89": [1.03, 5.98, 4.38], "Ti95": [3.04, 10.53, 3.02], "Ti99": [9.39, 8.45, 4.67], "Ti108": [5.84, 9.56, 1.4], "F109": [8.92, 8.54, 2.47]}}]}